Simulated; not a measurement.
{"formula": "MnGe2Br6", "space_group": "C2/m", "property": "magnetocrystalline anisotropy and orbital moments", "method": {"name": "r²SCAN with spin–orbit coupling, in the projected form, by second variation", "program": "dft", "known_error": "On insulators with first-row d³ or high-spin d⁵ ions in our tests, it missed the measured anisotropy by up to 0.35 meV per magnetic atom. On eight of those in the DFT code, second variation missed by up to 0.13 meV, which was half of that crystal's measured value, and gave the wrong sign for one with a tiny anisotropy. r²SCAN has no unique form for spins that can tilt. On 60 random magnets with small cells, in the DFT code but with older PAW data and coarser k-meshes, the spin–orbit part in its multicollinear form, which we trust less, differed from the projected form's by a median of 21%, and had the other sign for 6. In the projected form, second variation came within 10% of self-consistent runs for 56 of the 58 of those that had both."}, "notes": ["These values belong to the calculated collinear order, which may well not be the real one, and another order would have others.", "The anisotropy is for 0 K, and includes the dipolar energy. We haven't tested the orbital moments against measurements.", "An element's sites are numbered as they come in the structure.", "The remaining notes are on the crystal's structure and ground state.", "In our tests on five chlorides and bromides, the gap in r²SCAN with a U was up to 1.5 eV too narrow.", "r²SCAN+U+rVV10 can choose the wrong magnetic order, or give one to a crystal that really has none."], "caution": "Some of these results are doubtful; see the notes after them.", "values": {"anisotropy_constant_MJ_per_m3": 0.025, "anisotropy_energy_meV_per_magnetic_atom": 0.041, "easy_axis": "b", "hard_axis": "[0.10 0 1]", "direction_is_clear_of_the_known_error": false, "orbital_moments_μB": {"spins along b": {"Mn": 0.014}, "spins along [1 0 0.15]": {"Mn": 0.015}}}, "structure": {"cell": {"a": 14.374, "b": 3.943, "c": 9.301, "beta": 103.81}, "sites": [["Mn", "2a", 0, 0, 0], ["Ge", "4i", 0.3335, 0, 0.6691], ["Br", "4i", 0.0229, 0, 0.2948], ["Br", "4i", 0.3063, 0, 0.3532], ["Br", "4i", 0.3663, 0, 0.9737]], "relaxed_in": "r²SCAN+U+rVV10 (U = 1.7 eV on Mn)", "starting_structure": "a calculated one from the Alexandria database"}, "ground_state": {"method": "r²SCAN+U+rVV10", "program": "dft", "energy_above_hull_meV_per_atom": 12, "magnetic_order": "antiferromagnetic", "kind_of_order_is_decided_in_this_method": false}, "notes_on_the_results": {"notes": ["In the calculated order, spins are parallel out to 3.94 Å, and opposed in all of the Mn–Mn pairs at 7.45 Å and in none at 7.89 Å. The real crystal's pattern can be another.", "Spin–orbit coupling is added to the collinear state by second variation. In r²SCAN the spin moments within atomic spheres are Mn ±4.51, Br3 ±0.06 μB. This calculation leaves out the U, so its moments and gap differ from the ground state's. Without spin–orbit coupling, and on a rough k-mesh, the gap is about 2.7 eV.", "The easiest direction comes out as b. Spins along [1 0 0.15] cost 0.041 meV per magnetic atom more, and along [0.10 0 1], the hardest, 0.137. The barrier between the first two is K = 0.0254 MJ/m³, to within about 0.0001 from the k-points and their smearing. K is less than semilocal functionals usually miss by in an insulator, so which direction is easier isn't settled.", "In meV per magnetic atom, the energy along [1 0 0.15] less that along b is made of −0.038 from spin–orbit coupling in second variation and +0.079 from the dipolar fields between the atoms (without a sample's shape). Half the change in each element's spin–orbit energy is Mn −0.029, Ge +0.000, Br −0.009. That splits what two elements cause together equally between them, and would add up to the first part if second order were exact.", "Orbital moments are means over a site's atoms, projected on orthogonalised (Löwdin) atomic orbitals, in second variation, and positive where parallel to the atom's spin.", "The dipolar part is summed over the spin density of the run without spin–orbit coupling. It leaves out each atom's field on itself, taking an atom to be all the points that lie nearest to it. With touching spheres as the atoms, it would be +0.078 meV per magnetic atom, in place of +0.079.", "In its projected form, r²SCAN sees the spin density only along the direction that is being tested, so a tilt of the spins away from that direction has no exchange field.", "The finest k-mesh has 192 points, with a smearing of 0.05 eV. The directions are compared by their free energies at that smearing. The PAW data and the cutoff, of 528 eV, are the defaults of the DFT code.", "The remaining notes are on the crystal's structure and ground state.", "The magnetic order is undecided, since the lowest states are too close to rank with confidence."]}, "run_times": {"this_property": ["r²SCAN single point (18 atoms, 24 k-points, spin-polarised): 12 s on 4 vCPUs (Intel Xeon).", "NumPy and SciPy, dipolar sum over the spin density: 10 s on 4 vCPUs (Intel Xeon).", "r²SCAN single point with force-theorem magnetic anisotropy, continued from the converged state, 2 runs (18 atoms, 24 k-points, spin-polarised): 48 s and 2.1 min (192-point k-mesh for the non-self-consistent bands) on 4 vCPUs (Intel Xeon).", "Together these used 13 vCPU-minutes."]}}